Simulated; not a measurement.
{"material": "monolayer MoSe₂ on Pt₃Sn(111)", "family": "contacts to monolayer semiconductors", "design": {"channel": "MoSe2", "contact": "Pt3Sn", "face": null}, "system": "monolayer MoSe₂ on Pt₃Sn(111)", "channel": "MoSe₂", "contact": "Pt₃Sn", "contact_structure": "L1₂", "contact_face": "(111)", "method": "One unstrained sheet on a slab of the contact, relaxed in r²SCAN+rVV10 by our DFT code, with 0.1 eV of Gaussian smearing, from a structure that the learned potential PET-MAD had chosen and relaxed. The free sheet's HSE06 band edges, with spin–orbit shifts from r²SCAN in VASP, are placed by the electrostatic potential at the sheet's innermost atoms. The values are the cells' weighted mean.", "check_against_measurements": {"summary": "Against published spectra of 18 monolayers on clean conductors (such as those of Bruix et al.), hole barriers were 0.20 eV off (root mean square, and 0.64 at worst), and the change from one channel to another 0.13 eV off, while three monolayer transistors' electron barriers (Xing et al. and Liu et al.) were 0.16 to 0.63 eV under the calculated ones. The change from one contact to another is much less sure: in those spectra it was 0.23 eV off, no better than predicting no change (0.20), and in devices, mostly of thicker flakes that were calculated as one sheet, it was 0.34 eV off against 0.42, a gain that rests on one laboratory's series, with only 5 of 14 large calculated changes measured at half their size or more. One more measured contact gave no result, as its relaxation didn't settle. A later comparison, with one spectrum each of MoSSe, WSSe, PtTe₂, phosphorene, arsenene and PbI₂ (such as that of Sakano et al.), was worse: their hole barriers were 0.38 eV off (0.73 for phosphorene), and a change of channel 0.41 eV, against 0.73 for predicting none. Beyond those, only the dichalcogenides of Mo and W, PtSe₂, InSe and GaSe were compared. The other properties, the metallic compounds and most of the other contacts weren't.", "properties": {"electron barrier": {"bar": "missed, with an error of 0.23 eV in a change of contact in spectra, against 0.20 for predicting no change, though it met the bar in devices and, over all the spectra, for a change of channel", "least_change_taken_as_resolved": "0.45 eV"}, "hole barrier": {"bar": "missed, with an error of 0.23 eV in a change of contact in spectra, against 0.20 for predicting no change, though it met the bar in devices and, over all the spectra, for a change of channel", "least_change_taken_as_resolved": "0.45 eV"}}, "failed": {"a barrier's change between two contacts, against spectra": "an error in a change of 0.23 eV, against a bar of 0.40 and 0.20 for predicting no change, though it beat that against devices"}}, "limits": "This is an ideal, clean and static contact to an undoped sheet, unlike a metal that is evaporated straight onto one. The free sheet's edges are moved rigidly, which leaves out the contact's screening of the gap and the mixing of their states. Barriers read from transistors can be far lower. Only pure Fe, Co and Ni have spin, and no charge density wave is looked for. The sheet can shift one thin slab's work function by up to about 0.3 eV.", "caution": "Some of these results are doubtful; see the notes after them.", "definitions": "The electron barrier is the sheet's conduction edge less the Fermi level, and the hole barrier the Fermi level less its valence edge. The spacing is between the two facing planes of atoms. The work of separation parts the two without letting either relax.", "free_sheet": {"structure": "2H", "lattice_A": [3.304, 3.304], "ionisation_energy_eV": 5.622, "electron_affinity_eV": 3.817}, "values": {"electron_barrier_eV": 0.828, "hole_barrier_eV": 0.977, "work_function_of_slab_underside_eV": 5.247, "vacuum_level_change_on_adding_sheet_eV": -0.626, "rigid_work_of_separation_J_per_m2": 0.95, "spacing_between_outer_planes_A": 2.658}, "cells": [{"contact_thickness": "4 planes", "contact_strains": [0.0091, 0.0091], "area_A2": 28.36, "weight": 0.5, "values": {"electron_barrier_eV": 0.821, "hole_barrier_eV": 0.984, "work_function_of_slab_underside_eV": 5.262, "vacuum_level_change_on_adding_sheet_eV": -0.649, "rigid_work_of_separation_J_per_m2": 0.949, "spacing_between_outer_planes_A": 2.654}, "largest_force_eV_per_A": 0.012, "structure_from_learned_potential": {"cell_A": [[0.0, 5.722, 0.0], [-4.955, -2.861, 0.0], [0.0, 0.0, 27.015]], "symbols": ["Mo", "Se", "Se", "Mo", "Se", "Se", "Mo", "Se", "Se", "Pt", "Pt", "Pt", "Sn", "Pt", "Pt", "Pt", "Sn", "Pt", "Pt", "Pt", "Sn", "Pt", "Pt", "Pt", "Sn"], "positions_A": [[-6.607, 2.853, 18.364], [-6.593, 4.767, 20.015], [-6.662, 4.73, 16.7], [-3.303, 2.852, 18.364], [-3.318, 4.767, 20.015], [-3.25, 4.727, 16.702], [-4.956, 5.713, 18.323], [-4.956, 7.603, 20.015], [-4.954, 7.683, 16.701], [-0.017, -0.225, 14.141], [-2.273, 1.528, 14.143], [-2.665, 4.416, 14.143], [0.002, 2.861, 13.869], [-3.304, 0.0, 11.716], [-0.826, 4.292, 11.716], [-0.826, 1.43, 11.716], [-3.304, 2.861, 11.88], [-1.652, 2.861, 9.462], [-4.13, -1.43, 9.462], [-4.13, 1.43, 9.462], [-1.652, 0.0, 9.39], [0.0, 0.0, 7.204], [-2.478, 1.43, 7.204], [-2.478, -1.43, 7.204], [0.0, 2.861, 7.0]]}, "structure_after_dft": {"cell_A": [[0.0, 5.722, 0.0], [-4.955, -2.861, 0.0], [0.0, 0.0, 27.015]], "symbols": ["Mo", "Se", "Se", "Mo", "Se", "Se", "Mo", "Se", "Se", "Pt", "Pt", "Pt", "Sn", "Pt", "Pt", "Pt", "Sn", "Pt", "Pt", "Pt", "Sn", "Pt", "Pt", "Pt", "Sn"], "positions_A": [[-6.604, 2.858, 18.407], [-6.589, 4.78, 20.036], [-6.665, 4.727, 16.712], [-3.3, 2.858, 18.389], [-3.32, 4.771, 20.036], [-3.236, 4.732, 16.712], [-4.952, 5.719, 18.341], [-4.946, 7.606, 20.036], [-4.955, 7.699, 16.713], [-0.006, -0.185, 14.106], [-2.309, 1.519, 14.107], [-2.634, 4.396, 14.108], [0.002, 2.863, 13.914], [-3.304, 0.0, 11.724], [-0.826, 4.292, 11.724], [-0.826, 1.43, 11.724], [-3.304, 2.861, 11.838], [-1.652, 2.861, 9.477], [-4.13, -1.43, 9.477], [-4.13, 1.43, 9.477], [-1.652, 0.0, 9.38], [0.0, 0.0, 7.208], [-2.478, 1.43, 7.208], [-2.478, -1.43, 7.208], [0.0, 2.861, 7.006]]}}, {"contact_thickness": "5 planes", "contact_strains": [0.0091, 0.0091], "area_A2": 28.36, "weight": 0.5, "values": {"electron_barrier_eV": 0.835, "hole_barrier_eV": 0.97, "work_function_of_slab_underside_eV": 5.233, "vacuum_level_change_on_adding_sheet_eV": -0.604, "rigid_work_of_separation_J_per_m2": 0.952, "spacing_between_outer_planes_A": 2.662}, "largest_force_eV_per_A": 0.013, "structure_from_learned_potential": {"cell_A": [[0.0, 5.722, 0.0], [-4.955, -2.861, 0.0], [0.0, 0.0, 29.341]], "symbols": ["Mo", "Se", "Se", "Mo", "Se", "Se", "Mo", "Se", "Se", "Pt", "Pt", "Pt", "Sn", "Pt", "Pt", "Pt", "Sn", "Pt", "Pt", "Pt", "Sn", "Pt", "Pt", "Pt", "Sn", "Pt", "Pt", "Pt", "Sn"], "positions_A": [[-6.607, 2.858, 20.688], [-6.593, 4.773, 22.341], [-6.662, 4.736, 19.026], [-3.304, 2.857, 20.689], [-3.318, 4.773, 22.34], [-3.25, 4.733, 19.028], [-4.956, 5.719, 20.648], [-4.956, 7.609, 22.34], [-4.954, 7.689, 19.026], [-0.016, -0.222, 16.464], [-2.276, 1.532, 16.467], [-2.666, 4.417, 16.468], [0.002, 2.863, 16.197], [-3.304, 0.0, 14.04], [-0.826, 4.292, 14.04], [-0.826, 1.43, 14.04], [-3.304, 2.861, 14.19], [-1.652, 2.861, 11.77], [-4.13, -1.43, 11.77], [-4.13, 1.43, 11.77], [-1.652, 0.0, 11.737], [0.0, 0.0, 9.487], [-2.478, 1.43, 9.487], [-2.478, -1.43, 9.487], [0.0, 2.861, 9.471], [-3.304, 0.0, 7.242], [-0.826, 4.292, 7.242], [-0.826, 1.43, 7.242], [-3.304, 2.861, 7.0]]}, "structure_after_dft": {"cell_A": [[0.0, 5.722, 0.0], [-4.955, -2.861, 0.0], [0.0, 0.0, 29.341]], "symbols": ["Mo", "Se", "Se", "Mo", "Se", "Se", "Mo", "Se", "Se", "Pt", "Pt", "Pt", "Sn", "Pt", "Pt", "Pt", "Sn", "Pt", "Pt", "Pt", "Sn", "Pt", "Pt", "Pt", "Sn", "Pt", "Pt", "Pt", "Sn"], "positions_A": [[-6.604, 2.862, 20.734], [-6.59, 4.784, 22.364], [-6.663, 4.732, 19.041], [-3.3, 2.862, 20.717], [-3.319, 4.775, 22.364], [-3.237, 4.737, 19.041], [-4.952, 5.724, 20.671], [-4.946, 7.612, 22.365], [-4.955, 7.702, 19.041], [-0.008, -0.186, 16.425], [-2.309, 1.519, 16.425], [-2.635, 4.396, 16.426], [0.001, 2.863, 16.243], [-3.304, 0.0, 14.038], [-0.826, 4.292, 14.038], [-0.826, 1.43, 14.038], [-3.304, 2.861, 14.169], [-1.652, 2.861, 11.78], [-4.13, -1.43, 11.78], [-4.13, 1.43, 11.78], [-1.652, 0.0, 11.736], [0.0, 0.0, 9.502], [-2.478, 1.43, 9.502], [-2.478, -1.43, 9.502], [0.0, 2.861, 9.44], [-3.304, 0.0, 7.241], [-0.826, 4.292, 7.241], [-0.826, 1.43, 7.241], [-3.304, 2.861, 7.002]]}}], "notes_on_the_results": {"notes": ["some of the sheet's atoms lie about a bond's length from the contact's, so mixed states may lie in its gap"]}, "run_times": ["starting structure from the learned potential PET-MAD, 2 runs (25 to 29 atoms): 27 to 36 s each on 16 vCPUs (AMD EPYC, Intel Xeon).", "r²SCAN+rVV10 relaxation in our DFT code, 2 runs (25 to 29 atoms): 62 to 74 s each on 16 vCPUs (AMD EPYC).", "r²SCAN+rVV10 single point in our DFT code, 2 runs (25 to 29 atoms): 78 to 132 s each on 16 vCPUs (AMD EPYC, Intel Xeon).", "r²SCAN+rVV10 single points on the whole and its two parts in our DFT code, 2 runs (25 to 29 atoms): 46 to 71 s each on 16 vCPUs (AMD EPYC)."]}